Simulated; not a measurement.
{"formula": "CaZnIrO5", "space_group": "C2/c", "property": "Mössbauer parameters", "of": {"nucleus": "193Ir"}, "method": {"name": "r²SCAN", "program": "dft", "known_error": "These runs use the DFT code's usual PAW data, as the ground state did."}, "notes": ["The hyperfine field rests on the calculated magnetic order, leaves out its orbital and dipolar parts, which can be as large, and isn't given as a value. It has hardly been tested at this nucleus, and may be several times off.", "Spin–orbit coupling is left out, which can move the gradients at and beside Ir. In our tests it moved some heavy elements' by next to nothing, and Bi's in Bi₂Se₃ by over half.", "The gradients are those of the magnetic state, whose order, uneven filling of the orbitals or slight distortion can give a site a gradient or an asymmetry that the structure's symmetry forbids.", "The gradient at Ir depends on how its open d shell is filled, which spin–orbit coupling, left out here, can change. In our tests on four salts of Fe with nearly degenerate d orbitals, the splittings were mostly 1.6 to 3 times too large.", "The remaining notes are on the crystal's structure and ground state.", "The ground state's band edges weren't searched for again with spin–orbit coupling, so its gap with that may be too wide. The ground state's two gaps alone don't show whether spin–orbit coupling has inverted the bands.", "With spin–orbit coupling a gap in r²SCAN is usually too narrow, unless the bands are inverted, so it needn't be nearer the real one than the gap without.", "The magnetic orders were compared without spin–orbit coupling, which is strong on Ir, and can change which is lowest.", "r²SCAN can choose the wrong magnetic order, or give one to a crystal that really has none."], "caution": "The crystal's structure or ground state is in some doubt; see the notes after the results.", "structure": {"cell": {"a": 6.428, "b": 9.24, "c": 7.143, "beta": 111.55}, "sites": [["Ca", "4e", 0, 0.3434, 0.25], ["Zn", "4e", 0, 0.6863, 0.25], ["Ir", "4a", 0, 0, 0], ["O", "4e", 0, 0.0808, 0.25], ["O", "8f", 0.1131, 0.1871, 0.6022], ["O", "8f", 0.1946, 0.4453, 0.9433]], "relaxed_in": "r²SCAN", "starting_structure": "a calculated one from the Alexandria database"}, "values": {"sites": {"Ir": {"isomer_shift_mm_per_s": 0.76, "quadrupole_splitting_mm_per_s": 2.28, "Vzz_1e21_V_per_m2": 14.7, "asymmetry": 0.12, "Vzz_axis": "at 84° to its shortest bond (to O)", "contact_hyperfine_field_T": null}}}, "ground_state": {"method": "r²SCAN", "program": "dft", "energy_above_hull_meV_per_atom": 42, "magnetic_order": "antiferromagnetic"}, "notes_on_the_results": {"notes": ["The parameters are for atoms at rest. Velocities are for the γ ray of 73 keV. The splitting has the sign of eQVzz, for the ground level's tabulated quadrupole moment Q of +751 mb (Stone, IAEA, INDC(NDS)-0833, 2021).", "At Ir the calculation gives a contact hyperfine field of size 83.4 T.", "By Löwdin's projections in the DFT code, Ir's d orbitals hold 6.54 electrons, and dxy + dx²−y² − (dxz + dyz)/2 − dz² is −0.02, with z along the axis of Vzz. These counts move charge from anions to cations, so they compare only between sites with like neighbours, and to about 0.03 electron. A positive imbalance makes Vzz more positive, but uneven p orbitals, which aren't counted, often outweigh it.", "The isomer shift is against Ir metal, from the density at the nucleus by a straight line that is fitted to the measured shifts of 7 sites. So few sites make the known error itself unsure, and five of them are complex ions, which we calculated in salts of our own choice.", "The remaining notes are on the crystal's structure and ground state.", "Without a U, the gap in r²SCAN of a compound with moments on an open d shell can be several times too narrow."]}, "run_times": {"this_property": ["r²SCAN single point with electric field gradients (32 atoms, 96 k-points, spin-polarised): 27 s on 16 vCPUs (AMD EPYC).", "r²SCAN single point (32 atoms, 96 k-points, spin-polarised): 48 s on 16 vCPUs (AMD EPYC).", "Together these used 20 vCPU-minutes."]}}